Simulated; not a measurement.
{"formula": "MgCu8In3", "space_group": "P3m1", "property": "electric field gradients and quadrupole couplings", "method": {"name": "r²SCAN", "program": "dft", "known_error": "In our tests on 74 crystals, 83 quadrupole couplings of various elements lay typically 10% from the measured ones, and within 25% four times in five, though small ones can be far off."}, "notes": ["The gradients are for atoms at rest. Vzz is the tensor's principal value of largest size. A coupling is the size of eQVzz/h, for the isotope's tabulated quadrupole moment Q (Stone, IAEA, INDC(NDS)-0833, 2021). A site's number counts its element's sites in the structure's order.", "Spin–orbit coupling is left out, which can move the gradients at and beside In. In our tests it moved some heavy elements' by next to nothing, and Bi's in Bi₂Se₃ by over half.", "At Mg, In1 and In3, a coarser mesh of k-points may change the gradient by up to a quarter, or by 0.04 × 10²¹ V/m² where it is small."], "caution": "Some of these results are doubtful; see the notes after them.", "structure": {"cell": {"a": 5.037, "c": 7.864}, "sites": [["Mg", "1a", 0, 0, 0], ["Cu", "1b", "1/3", "2/3", 0.0592], ["Cu", "1b", "1/3", "2/3", 0.5589], ["Cu", "3d", 0.1636, 0.8364, 0.3084], ["Cu", "3d", 0.5018, 0.4982, 0.8092], ["In", "1a", 0, 0, 0.6247], ["In", "1c", "2/3", "1/3", 0.1137], ["In", "1c", "2/3", "1/3", 0.4968]], "relaxed_in": "r²SCAN", "starting_structure": "a calculated one from the Alexandria database"}, "values": {"sites": {"Mg": {"Vzz_1e21_V_per_m2": -0.52, "asymmetry": 0.0, "isotope": "25Mg", "quadrupole_coupling_size_MHz": 2.52, "highest_NQR_line_MHz": 0.757}, "Cu1": {"Vzz_1e21_V_per_m2": -4.38, "asymmetry": 0.0, "Vzz_axis": "along c", "isotope": "63Cu", "quadrupole_coupling_size_MHz": 23.3, "highest_NQR_line_MHz": 11.7}, "Cu2": {"Vzz_1e21_V_per_m2": -4.94, "asymmetry": 0.0, "Vzz_axis": "along c", "isotope": "63Cu", "quadrupole_coupling_size_MHz": 26.3, "highest_NQR_line_MHz": 13.1}, "Cu3": {"Vzz_1e21_V_per_m2": -5.73, "asymmetry": 0.06, "Vzz_axis": "at right angles to c", "isotope": "63Cu", "quadrupole_coupling_size_MHz": 30.5, "highest_NQR_line_MHz": 15.3}, "Cu4": {"Vzz_1e21_V_per_m2": -4.66, "asymmetry": 0.25, "Vzz_axis": "at right angles to c", "isotope": "63Cu", "quadrupole_coupling_size_MHz": 24.8, "highest_NQR_line_MHz": 12.5}, "In1": {"Vzz_1e21_V_per_m2": -4.65, "asymmetry": 0.0, "isotope": "115In", "quadrupole_coupling_size_MHz": 86.8, "highest_NQR_line_MHz": 14.5}, "In2": {"Vzz_1e21_V_per_m2": null}, "In3": {"Vzz_1e21_V_per_m2": -2.42, "asymmetry": 0.0, "isotope": "115In", "quadrupole_coupling_size_MHz": 45.1, "highest_NQR_line_MHz": 7.52}}}, "ground_state": {"method": "r²SCAN", "program": "dft", "energy_above_hull_meV_per_atom": 7, "magnetic_order": "none"}, "notes_on_the_results": {"notes": ["In 10²¹ V/m², Vzz comes out as −0.42 (asymmetry 0.00) at In2. That isn't given as a value, since it changes much with the k-points.", "At Cu2, a coarser mesh of k-points changes the gradient by 6%.", "At Cu3, a coarser mesh of k-points changes the gradient by 8%.", "By Löwdin's projections, Cu2's d orbitals hold 9.79 electrons, and dxy + dx²−y² − (dxz + dyz)/2 − dz² is −0.01, with z along the axis of Vzz; Cu3's d orbitals hold 9.78 electrons, and dxy + dx²−y² − (dxz + dyz)/2 − dz² is −0.01, with z along the axis of Vzz; Cu4's d orbitals hold 9.79 electrons, and dxy + dx²−y² − (dxz + dyz)/2 − dz² is +0.01, with z along the axis of Vzz. These counts move charge from anions to cations, so they compare only between sites with like neighbours, and to about 0.03 electron. A positive imbalance makes Vzz more positive, but uneven p orbitals, which aren't counted, often outweigh it."]}, "run_times": {"this_property": ["r²SCAN single point with electric field gradients (12 atoms, 1,352 k-points): 47 s on 16 vCPUs (Intel Xeon).", "r²SCAN single point with electric field gradients (12 atoms, 700 k-points): 1.9 min on 4 vCPUs (Intel Xeon).", "r²SCAN single point (12 atoms, 700 k-points): 1.7 min on 4 vCPUs (Intel Xeon).", "Together these used 27 vCPU-minutes."]}}